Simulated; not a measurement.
{"material": "amorphous Zr₉₁Ti₉ oxide", "family": "amorphous high-κ oxides", "design": {"base": "Zr", "second": "Ti", "second_percent": 9, "third": null, "third_percent": 0, "fourth": null, "fourth_percent": 0, "nitrogen": 0}, "nominal_atomic_percent": {"O": 66.67, "Ti": 3.0, "Zr": 30.33}, "method": "One cell of this glass, which learned potentials quenched from the melt and DFT then relaxed. One cell's values scatter about the glass's. Springs kept the hot anions from pairing. So fast a quench leaves more disorder than a real glass has, and the composition may really crystallise or unmix. VASP then calculated the cells in r²SCAN+rVV10 at one k-point, without spin. A cell counts as relaxed if no force is over 0.15 eV/Å. A learned potential proposes how the ions follow a strain or a field, and directions in which it slides are pinned. That can leave one cell's modulus a fifth too high. The moduli are Voigt's averages, an upper bound. Neighbours are counted within 1.32 times the cation's usual distance to its three nearest anions, and their means are over the cations. The mean bond length averages each kind of bond's median. The formation energy is from the elements' crystals and molecules, whose runs had their own cutoff and k-meshes, with no correction. The electrons' responses are plain r²SCAN's. The spectrum is of independent electrons on a finer mesh, with the empty bands raised by HSE06's shift. Tauc's line is fitted where α is 30,000 to 200,000 per cm, and no gap is given where it ends well below the cells' lowest transitions. The index is at 633 nm, from ε∞ in a finite field, with that spectrum's dispersion.", "check_against_measurements": {"summary": "Against measurements on dense films and bulk glasses of oxides and oxynitrides, this method's mean error, and its root-mean-square error in a change, were: density 1% low and 5% (45 cases); Young's modulus 18% low and 21% (29 cases); index 1% high and 3% (34 cases); dielectric constant κ 3% low and 37% (76 cases); Tauc gap 13% low and 23% (31 cases, and 1 with no value). Over amorphous materials of all sorts, they were 1% high and 2% for 50 bond lengths, and 1% high and 13% for 53 coordination numbers. No formation energy or thermal conductivity was compared.", "properties": {"density": {"bar": "met", "least_change_taken_as_resolved": "12%"}, "Young's modulus": {"bar": "missed, with an error in a change of 21% (23% among films), against a bar of 11% and 64% for predicting no change", "least_change_taken_as_resolved": "26%"}, "refractive index": {"bar": "missed, with an error in a change of 4.1% among films, against a bar of 3.5% and 19% for predicting no change", "least_change_taken_as_resolved": "7%"}, "dielectric constant κ": {"bar": "missed, with an error in a change of 37% (45% among films), against a bar of 15% and 90% for predicting no change", "least_change_taken_as_resolved": "57%"}, "Tauc gap": {"bar": "missed, with an error in a change of 23%, against a bar of 9% and 39% for predicting no change", "least_change_taken_as_resolved": "26%"}, "mean bond length": {"bar": "missed, with an error in a change of 2.7% among films, against a bar of 2% and 22% for predicting no change", "least_change_taken_as_resolved": "4%"}, "mean coordination number": {"bar": "missed, with an error in a change of 13% (15% among films), against a bar of 10% and 69% for predicting no change", "least_change_taken_as_resolved": "17%"}}}, "known_limit": "In the comparison with measurements, five of nine films with much La or Zr had a calculated κ of 1.6 to 1.8 times the measured one, though two of LaLuO₃ had a third too little. So a rise in κ that comes from adding either may not be real.", "atoms_in_the_cell": {"O": 66, "Ti": 3, "Zr": 30}, "density_g_per_cm3": 5.415, "youngs_modulus_gpa": 131.814, "mean_coordination": 6.485, "mean_bond_length_angstrom": 2.115, "formation_energy_ev_per_atom": -3.637, "static_dielectric_constant": 22.021, "refractive_index": 2.216, "tauc_gap_ev": 4.795, "bulk_modulus_gpa": 123.437, "shear_modulus_gpa": 49.853, "electronic_dielectric_constant": 4.734, "hse06_gap_between_levels_at_gamma_ev": 4.718, "failures": [], "structure_from_the_learned_potential": {"cubic_cell_side_angstrom": 10.637, "positions_angstrom": {"O": [[4.918, 5.396, 5.056], [9.304, 2.05, 2.684], [5.382, 2.849, 5.479], [10.584, 5.134, 5.201], [6.532, 2.716, 8.237], [3.091, 5.613, 1.22], [7.423, 4.487, 2.256], [9.762, 4.046, 7.394], [8.826, 9.834, 2.846], [2.334, 5.366, 6.348], [5.65, 8.256, 5.369], [6.676, 8.159, 7.675], [7.514, 6.42, 4.894], [6.559, 10.28, 4.039], [10.232, 0.919, 4.941], [3.237, 1.902, 4.417], [8.818, 1.654, 8.699], [4.402, 6.101, 7.916], [3.981, 9.96, 3.689], [5.606, 7.093, 10.329], [0.693, 5.712, 0.384], [3.478, 0.725, 8.308], [4.866, 0.189, 5.988], [5.979, 6.617, 2.798], [8.589, 5.169, 10.589], [7.591, 10.303, 10.35], [2.36, 4.922, 3.672], [3.238, 7.366, 4.478], [10.1, 0.203, 0.344], [8.478, 7.342, 2.169], [9.809, 10.028, 7.605], [4.924, 2.148, 10.084], [1.067, 2.117, 8.525], [2.698, 2.709, 1.069], [6.716, 2.209, 3.304], [9.119, 6.976, 7.885], [4.82, 3.984, 2.988], [10.245, 4.543, 2.603], [7.433, 2.344, 0.461], [1.602, 8.046, 6.201], [5.583, 4.704, 0.376], [8.38, 3.49, 4.99], [4.539, 9.624, 10.313], [1.373, 10.622, 2.965], [1.827, 10.415, 5.703], [7.545, 1.171, 6.047], [8.401, 9.365, 5.331], [8.039, 7.731, 10.278], [1.406, 9.378, 8.689], [2.678, 4.284, 9.323], [3.524, 7.984, 1.837], [3.426, 3.075, 7.202], [10.548, 8.184, 0.142], [3.785, 8.733, 7.551], [0.776, 5.924, 8.333], [1.152, 2.531, 3.065], [2.833, 7.338, 9.745], [10.069, 7.563, 5.202], [6.527, 8.913, 1.692], [1.055, 7.205, 2.779], [7.21, 4.969, 6.891], [1.267, 2.953, 5.64], [2.019, 0.48, 10.47], [6.245, 0.094, 8.272], [4.829, 1.029, 1.96], [0.187, 2.975, 0.53]], "Ti": [[7.239, 1.35, 9.504], [3.146, 9.732, 8.992], [1.551, 1.075, 4.421]], "Zr": [[2.946, 2.276, 9.739], [1.675, 7.404, 0.932], [1.201, 3.942, 7.55], [10.469, 9.473, 5.904], [5.608, 2.866, 1.332], [8.869, 9.179, 0.961], [4.97, 1.779, 7.318], [7.069, 6.279, 0.983], [2.413, 6.964, 7.739], [4.036, 6.206, 3.012], [5.097, 1.144, 4.045], [8.11, 2.938, 7.036], [6.719, 9.837, 6.372], [1.229, 6.616, 4.648], [6.572, 4.327, 4.119], [9.054, 5.962, 6.249], [9.008, 3.524, 1.231], [4.144, 5.644, 9.972], [10.329, 3.368, 4.256], [3.492, 9.129, 5.45], [7.407, 8.217, 3.644], [4.693, 9.608, 1.75], [3.404, 3.807, 5.237], [6.367, 8.831, 9.543], [0.941, 1.2, 1.439], [1.51, 4.286, 1.69], [0.155, 0.382, 9.052], [5.879, 6.503, 6.56], [8.31, 0.826, 4.003], [9.832, 6.527, 9.688]]}}, "structure_relaxed_by_dft": {"cubic_cell_side_angstrom": 10.648, "positions_angstrom": {"O": [[4.924, 5.404, 5.074], [9.351, 2.021, 2.651], [5.407, 2.84, 5.503], [10.633, 5.112, 5.228], [6.565, 2.708, 8.258], [3.084, 5.626, 1.219], [7.424, 4.495, 2.273], [9.768, 4.029, 7.396], [8.83, 9.849, 2.85], [2.362, 5.379, 6.364], [5.654, 8.27, 5.38], [6.675, 8.17, 7.69], [7.534, 6.449, 4.91], [6.575, 10.295, 4.058], [10.259, 0.931, 4.93], [3.259, 1.914, 4.415], [8.844, 1.647, 8.721], [4.426, 6.123, 7.929], [3.981, 9.988, 3.699], [5.599, 7.102, 10.353], [0.679, 5.726, 0.376], [3.481, 0.724, 8.319], [4.879, 0.185, 6.013], [5.984, 6.638, 2.817], [8.58, 5.176, 10.611], [7.587, 10.312, 10.363], [2.381, 4.915, 3.688], [3.261, 7.373, 4.474], [10.089, 0.2, 0.347], [8.48, 7.354, 2.169], [9.818, 10.047, 7.598], [4.906, 2.168, 10.077], [1.067, 2.131, 8.517], [2.694, 2.728, 1.059], [6.734, 2.215, 3.308], [9.05, 6.921, 7.905], [4.84, 3.994, 3.009], [10.252, 4.535, 2.618], [7.426, 2.356, 0.464], [1.625, 8.068, 6.193], [5.569, 4.713, 0.393], [8.41, 3.448, 4.968], [4.534, 9.642, 10.329], [1.365, 10.646, 2.95], [1.845, 10.428, 5.685], [7.573, 1.161, 6.054], [8.43, 9.365, 5.336], [8.034, 7.74, 10.296], [1.394, 9.393, 8.675], [2.662, 4.308, 9.317], [3.516, 7.996, 1.84], [3.432, 3.07, 7.219], [10.551, 8.194, 0.14], [3.785, 8.746, 7.574], [0.749, 5.955, 8.305], [1.175, 2.54, 3.061], [2.815, 7.342, 9.757], [10.098, 7.547, 5.243], [6.52, 8.927, 1.691], [1.056, 7.166, 2.786], [7.2, 4.913, 6.808], [1.295, 2.942, 5.636], [1.978, 0.501, 10.459], [6.266, 0.102, 8.283], [4.839, 1.039, 1.969], [0.173, 2.999, 0.524]], "Ti": [[7.264, 1.351, 9.523], [3.132, 9.747, 9.003], [1.578, 1.082, 4.42]], "Zr": [[2.928, 2.289, 9.735], [1.671, 7.417, 0.939], [1.203, 3.962, 7.545], [10.495, 9.484, 5.902], [5.602, 2.87, 1.338], [8.867, 9.194, 0.964], [4.982, 1.776, 7.354], [7.058, 6.287, 0.995], [2.406, 6.982, 7.747], [4.045, 6.198, 3.014], [5.118, 1.146, 4.063], [8.122, 2.93, 7.03], [6.75, 9.847, 6.382], [1.25, 6.61, 4.658], [6.59, 4.322, 4.154], [9.082, 5.95, 6.244], [9.003, 3.54, 1.244], [4.144, 5.659, 9.978], [10.365, 3.347, 4.27], [3.521, 9.13, 5.456], [7.424, 8.229, 3.652], [4.682, 9.628, 1.756], [3.431, 3.813, 5.258], [6.356, 8.844, 9.558], [0.896, 1.221, 1.445], [1.502, 4.297, 1.687], [0.139, 0.398, 9.061], [5.901, 6.515, 6.568], [8.329, 0.837, 3.999], [9.82, 6.534, 9.707]]}}, "run_times": ["melt and quench on the learned potential PET-MAD-S 1.6 (with VASP's single points, to correct its pressure), 6 runs (99 atoms): 4,613 to 10,746 s each on 4 vCPUs (AMD EPYC, Intel Xeon).", "r²SCAN+rVV10 relaxation in VASP, 6 runs (99 atoms): 344 to 1,028 s each on 16 vCPUs (AMD EPYC, Intel Xeon).", "r²SCAN response to a field in VASP, 4 runs (99 atoms): 1,100 to 2,241 s each on 16 vCPUs (AMD EPYC, Intel Xeon).", "r²SCAN+rVV10 force constants in VASP, 4 runs (99 atoms): 527 to 772 s each on 16 vCPUs (AMD EPYC, Intel Xeon).", "r²SCAN+rVV10 elastic constants in VASP, 6 runs (99 atoms): 901 to 1,405 s each on 16 vCPUs (AMD EPYC, Intel Xeon).", "HSE06 levels in VASP, 4 runs (99 atoms): 194 to 320 s each on 16 vCPUs (AMD EPYC, Intel Xeon).", "r²SCAN optical spectrum in VASP, 4 runs (99 atoms): 689 to 782 s each on 16 vCPUs (AMD EPYC, Intel Xeon)."]}